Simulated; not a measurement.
{"formula": "C16H8S3", "space_group": "Pmn2_1", "property": "relaxed structure and formation energy", "method": {"name": "r²SCAN+rVV10", "program": "dft", "known_error": "On molecular and organic crystals with hydrogen in our tests, none with a Hubbard U, it put 14 formation energies 0.1 eV per atom below their measured enthalpies, and made volumes 5% too small, on average. Its competing phases and elements may have used any of our builds. Put on one zero, their energies agreed within 0.13 meV per atom in nine of ten, but about one magnetic run in fifty ended in another state."}, "notes": ["The hull is built from a list of measured and predicted phases of these elements, in the same method. Most of those were relaxed by a learned potential and then loosely by DFT, which in a few left the potential's cell as it was.", "The formation energy leaves out zero-point energy, which matters with so much hydrogen.", "The cohesive energy is relative to free atoms, and not to free molecules.", "An organic compound can lie far above the hull and still keep, since its bonds change only over high barriers.", "The groups are judged by their atoms' distances, and leave out bonds to metals.", "A label such as C1 counts that element's sites, in the structure's order.", "The formation energy is relative to graphite, H₂ molecules and orthorhombic S₈.", "Our list of phases has no other structure of this formula, so none was compared.", "In a crystal of molecules, the gap in r²SCAN+rVV10 was typically 35 to 45% narrower than by G₀W₀ in our tests."], "values": {"formation_energy_eV_per_atom": 0.071, "energy_above_hull_meV_per_atom": 166, "cohesive_energy_eV_per_atom": 5.53, "band_gap_eV": 2.29, "gap_is_direct": false, "least_direct_gap_eV": 2.59, "density_g_per_cm3": 1.66, "volume_Å3_per_atom": 10.97, "magnetic_order": "none", "covalent_groups_of_non_metals_per_formula_unit": {"C16H8S3": 1}, "dimensions_of_bonding": 0, "is_polar": true, "nearest_neighbours_Å": {"C–H": 1.08, "C–C": 1.36, "C–S": 1.73}, "neighbours": {"C1 and C6": "3 C at 1.39 to 1.45 Å", "C2 and C5": "2 C at 1.38 to 1.42 Å (122 to 123° apart) and 1 S at 1.74 Å", "C3, C4 and C7": "1 H at 1.08 Å and 2 C at 1.36 to 1.43 Å (C–C–C 113 to 118°)", "C8": "1 H at 1.08 Å, 1 C at 1.36 Å and 1 S at 1.73 Å (C–C–S 113°)", "H1, H2, H3 and H4": "1 C at 1.08 Å", "S1 and S2": "2 C at 1.73 to 1.74 Å (92° apart)"}, "lowest_mixture_of_other_formulas": [{"formula": "C", "share_of_atoms": 0.518}, {"formula": "CH4", "space_group": "I-43m", "share_of_atoms": 0.37, "formation_energy_eV_per_atom": -0.258, "structure_is_from": "the Materials Project"}, {"formula": "S", "share_of_atoms": 0.111}], "energy_above_that_mixture_meV_per_atom": 166}, "structure": {"cell": {"a": 25.529, "b": 6.027, "c": 3.849}, "sites": [["C", "4b", 0.0283, 0.2242, 0], ["C", "4b", 0.0491, 0.0247, 0.1407], ["C", "4b", 0.0624, 0.3853, 0.8718], ["C", "4b", 0.1021, 0.98, 0.1508], ["C", "4b", 0.1157, 0.3412, 0.8817], ["C", "4b", 0.1363, 0.1394, 0.0157], ["C", "4b", 0.192, 0.1295, 0.9828], ["C", "4b", 0.2125, 0.3139, 0.8327], ["H", "4b", 0.0473, 0.5382, 0.7621], ["H", "4b", 0.1172, 0.8256, 0.2553], ["H", "4b", 0.2155, -0.0103, 0.0662], ["H", "4b", 0.2531, 0.349, 0.7739], ["S", "2a", 0, 0.8444, 0.2809], ["S", "4b", 0.1658, 0.5101, 0.7282]], "relaxed_in": "r²SCAN+rVV10", "before_relaxation": {"source": "a measured one from the Crystallography Open Database", "space_group": "Pmn2_1", "cell": {"a": 25.681, "b": 6.077, "c": 3.891}, "sites": [["C", "4b", 0.0283, 0.2209, 0], ["C", "4b", 0.0488, 0.0238, 0.141], ["C", "4b", 0.062, 0.3813, 0.8726], ["C", "4b", 0.1018, 0.9796, 0.1536], ["C", "4b", 0.1154, 0.3383, 0.8847], ["C", "4b", 0.1356, 0.1384, 0.0191], ["C", "4b", 0.1917, 0.1295, 0.9892], ["C", "4b", 0.2118, 0.3118, 0.8406], ["H", "4b", 0.0483, 0.517, 0.7947], ["H", "4b", 0.1145, 0.841, 0.2477], ["H", "4b", 0.21, 0.013, 0.0707], ["H", "4b", 0.2473, 0.338, 0.7697], ["S", "2a", 0, 0.8442, 0.2819], ["S", "4b", 0.1652, 0.5069, 0.7324]]}}, "measured": ["Measured at 120 K: a = 25.681 Å, b = 6.077 Å and c = 3.891 Å (Journal of Organic Chemistry, 2005; COD 4020198). The relaxed volume is 2.5% smaller. In the measured cell, the relaxed fractional coordinates put every atom but H within 0.03 Å of its measured place, and every H within 0.20 Å. A measured place of H is often rough, above all where it was found with X-rays, which hardly see H and put it too near the atom that it is bonded to."], "notes_on_the_results": {"notes": ["DFT reaches this structure both by itself and after a learned potential has taken the relaxation's first steps. No distortion of lower symmetry was looked for, except any that an order of spins or orbitals brings, so the crystal may be unstable against one.", "The strongest bonds, judged by their lengths, form separate C₁₆H₈S₃ groups, and the shortest contact between those is H–H at 2.33 Å. Between atoms other than H it is C–C at 3.49 Å.", "No moments survive from a start with parallel spins.", "The band gap is indirect, from Γ to the zone-boundary point k = (0.5, 0.5, 0.5). The least direct gap lies at the zone-boundary point k = (0.5, 0, 0.5). Here k is in the reciprocal axes of the conventional cell."]}, "run_times": {"relaxation_and_ground_state": ["The learned potential PET-MAD, first guess at the structure, which DFT may not use (54 atoms): 29 s on 4 vCPUs (AMD EPYC).", "r²SCAN+rVV10 single point, 2 runs (54 atoms, spin-polarised): 12 s (20 k-points) and 26 s (18 k-points) on 16 vCPUs (Intel Xeon).", "r²SCAN+rVV10 relaxation, 4 runs (54 atoms): from 14 s (18 k-points, 6 steps) to 32 s (18 k-points, 10 steps) on 16 vCPUs (Intel Xeon), summing to 83 s.", "r²SCAN+rVV10 single point with band energies, 2 runs (54 atoms, 20 k-points): 19 s (bands at 25 k-points) and 38 s (bands at 51 k-points) on 16 vCPUs (Intel Xeon).", "Together these used 49 vCPU-minutes."]}}